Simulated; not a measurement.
{"formula": "NiCoS4", "space_group": "P2_1/c", "property": "magnetic moments under pressure", "method": {"name": "r²SCAN, from cells of slightly less and more volume with the shape and atoms relaxed, at 0 K", "program": "dft", "known_error": "In our tests of r²SCAN on three strongly magnetic metals, the net moment's fall with pressure was within 12% of the measured one in two of them, but three times too small in YFe₂, and in 29 crystals whose d ln m/d ln V was 1 or more, another meta-GGA found no magnetic order in half, and typically differed by a factor of two in the rest."}, "notes": ["The remaining notes are on the crystal's structure and ground state.", "Without a U, r²SCAN can turn an insulating sulfide or selenide with moments into a metal, as r²SCAN did GaV₄S₈ in our tests, though most such metals had no gap in HSE06 either.", "r²SCAN can give a metal moments that are too large, or that the real one lacks, and can choose the wrong order."], "structure": {"cell": {"a": 5.561, "b": 5.623, "c": 5.642, "beta": 90.38}, "sites": [["Ni", "2a", 0, 0, 0], ["Co", "2d", 0.5, 0, 0.5], ["S", "4e", 0.1148, 0.103, 0.3972], ["S", "4e", 0.3987, 0.6109, 0.3907]], "relaxed_in": "r²SCAN", "starting_structure": "a calculated one from the Materials Project"}, "values": {"log_moment_slope_with_log_volume": 0.69, "hydrostatic_bulk_modulus_GPa": 103}, "ground_state": {"method": "r²SCAN", "program": "dft", "energy_above_hull_meV_per_atom": 7, "magnetic_order": "ferrimagnetic"}, "notes_on_the_results": {"notes": ["With 2% less and more volume (steps of 0.02 in ln V), and the shape and atoms relaxed, in the same magnetic order, the pressure changes by +2.16 and −1.96 GPa, which is a bulk modulus of 103 GPa. Each 1% of volume changes a by 0.30%, b by 0.34% and c by 0.36%, and the angles too.", "The integral of the spin density's size, which is 0.48 μB per atom, changes by −1.40% when squeezed and by +1.36% when stretched, so d ln m/d ln V is 0.69. The net moment doesn't change."]}, "run_times": {"this_property": ["r²SCAN relaxation in a fixed cell, 11 runs (12 atoms, 490 k-points, spin-polarised): from 47 s to 84 s (both of those: 2 steps) on 16 vCPUs (AMD EPYC), summing to 13 min."]}}